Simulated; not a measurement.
{"fragment": "Si2H6", "formula": "Si2H6", "face": "Pt(111)", "about": "Part of a network of reactions for the thermal atomic layer deposition of Pt on itself. The slab was cut from the crystal at rev-vdW-DF2's lattice (a = 3.954 Å), and is 6.8 Å thick, with its lowest 50% of atoms held. In rev-vdW-DF2's tests of this slab with Cl, CO and an adatom, a finer k-mesh than the energies' moved an energy of adsorption by up to 0.02 eV (1.5%), a wider cell (where the site was the same) by 0.03 eV (1.7%), and more held layers by 0.04 eV (2.7%), where the percentages are of those energies' mean size.", "method": "Plane-wave PAW DFT. rev-vdW-DF2 made the structures and vibrations, from starts that learned potentials proposed, and r²SCAN+rVV10, optB88-vdW and RPBE are single points on those structures. optB88-vdW is close kin to rev-vdW-DF2, so their agreement shows little, and RPBE has no dispersion, so it binds large fragments too weakly. A star marks what is adsorbed. Each fragment is alone in its cell on a clean face, where a film that grows is crowded and rough. Energies are electronic, with no zero-point energy unless they say so. The slab is Pt76, with its lowest 38 atoms held, in a cell of 1.29 nm² by 25 Å, with a dipole correction. Its k-mesh is 2×2 shifted for structures and 3×3 shifted for energies, which are extrapolated from a Gaussian smearing of 0.2 eV. Each energy had a search for lower electronic states. rev-vdW-DF2's also tested for a magnet, and the other methods have spin only where it found one. Free molecules and solids were relaxed in rev-vdW-DF2 too, in cells and meshes of their own, and each method has one cutoff for them and the slab. Atoms count as bonded within 1.22 times the sum of their covalent radii plus 0.1 Å, and hollows of different stacking aren't told apart. Wavenumbers are with the slab held still, so by the reduced mass the stretch of a bond to one of its atoms is too low, by up to about half where that atom is much the lighter.", "search": "The learned potential PET-MAD relaxed 40 starts, which were made by bringing the free molecule down onto the face, so a form that lies behind a barrier isn't among them. Another learned potential relaxed 96 more starts. DFT relaxed 2 of the proposed structures.", "known_errors": ["Against 9 binding energies of H, O and small molecules on Ru, Rh and Ir, derived from measurements, the mean absolute error was 0.33 eV (29% of the mean size) in rev-vdW-DF2, 0.49 (43%) in r²SCAN+rVV10, 0.33 (29%) in optB88-vdW and 0.29 (25%) in RPBE. In rev-vdW-DF2, all of them were too strong. RPBE's error is mostly that of NH₃ and two alkanes, which it binds too weakly or not at all. In rev-vdW-DF2, 7 differences between them of over 0.2 eV (0.61 on average) were 25% off, and 100% had the right sign. So rev-vdW-DF2 missed our pass mark (0.2 eV and 25%, with differences under 50% off and 85% right in sign). Trends between faces are barely tested. No measured case had a halogen, a precursor or a large ligand, or was on Mo or a compound.", "A random 75 early fragments were searched again, about three times as hard and from another seed. In rev-vdW-DF2 that found a state over 0.1 eV lower (3% of a mean formation energy) in 6 of them, by at most 0.8 eV. The larger ones among them had had about 50 to 65 starts on PET-MAD, where later ones have 112."], "first_starts_that_became_something_else_on_PET-MAD": {"2 SiH* + 4 H*": 27, "SiH3Si* + 3 H*": 8, "SiH2* + SiH* + 3 H*": 5}, "outcome": "No minimum was found in which it stays whole. In rev-vdW-DF2 the lowest of its starts relaxed to 2 SiH* + 4 H*.", "run_times": ["a search for a fragment's poses with the learned potential PET-MAD (84 atoms): 275 s on 16 vCPUs (AMD EPYC).", "relaxations with a learned potential, and not DFT (84 atoms): 24 s on one shared H100.", "rev-vdW-DF2 relaxation of a slab, 3 runs (76 to 84 atoms): 85 to 1,160 s each on 16 vCPUs (AMD EPYC, Intel Xeon).", "rev-vdW-DF2 single point on a slab, with a search for lower electronic states, 2 runs (76 atoms): 26 to 482 s each on 16 vCPUs (AMD EPYC).", "r²SCAN+rVV10 single point on a slab, with a search for lower electronic states (76 atoms): 201 s on 16 vCPUs (AMD EPYC).", "optB88-vdW single point on a slab, with a search for lower electronic states (76 atoms): 106 s on 16 vCPUs (AMD EPYC).", "RPBE single point on a slab, with a search for lower electronic states (76 atoms): 88 s on 16 vCPUs (Intel Xeon)."]}